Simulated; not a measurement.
{"formula": "VCuGa2", "space_group": "P4/mmm", "property": "magnetic moments under pressure", "method": {"name": "r²SCAN, from cells of slightly less and more volume with the shape and atoms relaxed, at 0 K", "program": "dft", "known_error": "In our tests of r²SCAN on three strongly magnetic metals, the net moment's fall with pressure was within 12% of the measured one in two of them, but three times too small in YFe₂, and in 29 crystals whose d ln m/d ln V was 1 or more, another meta-GGA found no magnetic order in half, and typically differed by a factor of two in the rest."}, "caution": "The crystal's structure or ground state is in some doubt; see the notes after the results.", "values": {"log_moment_slope_with_log_volume": 4.1, "hydrostatic_bulk_modulus_GPa": 132}, "structure": {"cell": {"a": 3.865, "c": 3.609}, "sites": [["V", "1a", 0, 0, 0], ["Cu", "1c", 0.5, 0.5, 0], ["Ga", "2e", 0, 0.5, 0.5]], "relaxed_in": "r²SCAN", "starting_structure": "a calculated one from the Alexandria database"}, "ground_state": {"method": "r²SCAN", "program": "dft", "energy_above_hull_meV_per_atom": 23, "magnetic_order": "antiferromagnetic"}, "notes_on_the_results": {"notes": ["With 2% less and more volume (steps of 0.02 in ln V), and the shape and atoms relaxed, in the same magnetic order, the pressure changes by +2.77 and −2.50 GPa, which is a bulk modulus of 132 GPa. Each 1% of volume changes a by 0.34% and c by 0.33%.", "The integral of the spin density's size, which is 0.39 μB per atom, changes by −8.43% when squeezed and by +7.99% when stretched, so d ln m/d ln V is 4.10.", "The remaining notes are on the crystal's structure and ground state.", "Only some starts reach its moments, and DFT often gives such a metal moments that the real one lacks, so this one's may not be real."]}, "run_times": {"this_property": ["r²SCAN relaxation in a fixed cell, 5 runs (8 atoms, 800 k-points, spin-polarised, 1 step): 8 to 12 s each on 16 vCPUs (AMD EPYC), summing to 49 s."]}}